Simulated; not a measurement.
{"formula": "Al2SiO5", "space_group": "Pnma", "property": "point defect", "of": {"defect": "O vacancy", "site": ["O", "4c", 0.0017, 0.25, 0.5231]}, "method": {"name": "r²SCAN supercell at one k-point, searched from several starting structures in PBEsol, corrected for its size, and set against HSE06's band edges", "program": "VASP 6.6.1, with our DFT code for the band edges and the permittivity, and pydefect 0.10.1 for the correction", "known_error": "Seven anion vacancies' levels were 0.6 eV from measured ones on average; formation energies were 0.5 eV off for Schottky and Frenkel pairs, nearly all in halides, and a like calculation of neutral oxygen vacancies was 0.8 eV off."}, "notes": ["The remaining notes are on the crystal's structure and ground state.", "The gap in r²SCAN is typically 20 to 30% too narrow, by our tests."], "caution": "Some of these results are doubtful; see the notes after them.", "structure": {"cell": {"a": 7.68, "b": 5.767, "c": 7.499}, "sites": [["Al", "4a", 0, 0, 0], ["Al", "4c", 0.1549, 0.25, 0.3575], ["Si", "4c", 0.3403, 0.25, 0.8464], ["O", "4c", 0.0017, 0.25, 0.5231], ["O", "4c", 0.0665, 0.25, 0.1431], ["O", "4c", 0.4091, 0.25, 0.6399], ["O", "8d", 0.2227, 0.0143, 0.8742]], "relaxed_in": "r²SCAN", "starting_structure": "a measured one from the Crystallography Open Database"}, "values": {"host_band_gap_eV": 7.07, "stable_charges": [2, 0], "further_charges_may_be_stable": true, "transition_levels": [{"charges": "+2/0", "above_valence_band_eV": 3.73, "below_conduction_band_eV": 3.34}], "formation_energy_with_fermi_level_at_valence_band_top_eV": {"+2": -6.06, "+1": -1.64, "0": 1.39}, "formation_energy_with_fermi_level_in_mid_gap_eV": 1.01, "growth_for_these_energies": {"favours_the_defect": "most", "chemical_potentials_from_elements_at_0_K_eV": {"O": -4.54}, "in_equilibrium_with": ["elemental Si", "solid Al₂O₃ from the Materials Project"]}, "opposite_growth": {"chemical_potentials_from_elements_at_0_K_eV": {"O": -1.1}, "in_equilibrium_with": ["O₂ gas at 1000 K and 1 bar"], "adds_to_formation_energy_eV": 3.44}}, "ground_state": {"method": "r²SCAN", "program": "our DFT code", "energy_above_hull_meV_per_atom": 0, "magnetic_order": "none"}, "notes_on_the_results": {"notes": ["Charges from +2 to 0 were calculated, in a supercell of 64 atoms whose images lie 9.5 Å apart. There, at one mean-value k-point, away from Γ, VASP relaxed ten defect structures with PBEsol, and then, with r²SCAN, the best at each charge that the defect held. A relaxation stops, often at its first step in the second functional, once it is predicted to gain under 4 meV more in the first or 8 meV in the second, and that gain is counted. One that runs out of steps may have up to 50 meV left. The size correction (after Kumagai and Oba) uses a static permittivity of 6.5 to 7.5 by axis. Of three sites it is on the one that is lowest at a charge of +2, by 1.12 and 3.84 eV in PBEsol. Its other charges were started only there, and on another site its levels may differ. Of the four sites that O has, only three were calculated.", "Aligned by the mean electrostatic potential, HSE06's valence-band top lies 0.90 eV below r²SCAN's, and its conduction-band bottom 0.20 eV above r²SCAN's, whose gap is 5.97 eV with the supercell's settings. Unless it is said below, a deep level stays put while those edges move, so its depth changes by that edge's shift.", "The level (+2/0) takes more than one electron at once (negative U), and there the charge +1 lies 0.69 eV higher.", "At a charge of +2, one Si atom nearby moves 1.2 Å away from the site, and then has 4 O at 1.61 to 1.76 Å. At a charge of 0, its nearest Si (at first 1.58 Å away) moves about 0.3 Å inwards, and its nearest Al (at first 1.71 Å away) moves about 0.3 Å inwards.", "No run was made at a negative charge, since the search stops where PBEsol shows no level of the defect's own for more electrons, so such a state isn't ruled out.", "O₂ is taken as no richer than at 1000 K and 1 bar, and all else is at 0 K. With the Fermi level less than 3.03 eV above the valence-band top its energy is below zero, so it would form until it had pushed the Fermi level back.", "Only the nearest neighbours are listed, so longer bonds may be left out. HSE06 often makes so wide a gap too narrow, by a few tenths of an eV or, in the widest, by over 2 eV, so levels may lie further from one edge or both than is given, and one just inside the true gap may be missed. The edges' error also passes into the formation energies of charged states, and of those with a shallow or localised carrier.", "Another form of this crystal is 5 meV per atom lower, so this one may be unstable to a distortion that this supercell can't hold."]}, "run_times": {"this_property": ["Our DFT code, r²SCAN single point (32 atoms, 36 k-points): 11 s on 4 vCPUs (AMD EPYC).", "Our DFT code, HSE06 single point with band energies (32 atoms, 16 k-points, bands at 2 k-points): 62 s on 16 vCPUs (AMD EPYC).", "Our DFT code, r²SCAN single point with band energies (32 atoms, 54 k-points, bands at 4 k-points): 15 s on 4 vCPUs (AMD EPYC).", "Our DFT code, r²SCAN DFPT Γ-point phonons, permittivity and Born charges with their ground state (32 atoms, 36 k-points, further k-points of its own for the field's response): 47 s on 16 vCPUs (AMD EPYC).", "pydefect, finite-size charge corrections, 8 runs: 2 s each on 4 vCPUs (AMD EPYC), summing to 16 s.", "Its runs, timed or not, include those on the perfect crystal, and any on an element, but not those behind its hull of competing phases."]}}